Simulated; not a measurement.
{"formula": "C16H17AlBrNS", "space_group": "P-1", "property": "Bader charges", "method": {"name": "r²SCAN+rVV10, with Bader's analysis of the density", "program": "our DFT code", "known_error": "In our tests on over 100 crystals, our DFT code's and VASP's mean charges of an element differed by 0.01 e in the median, and by about 0.3 e at most, in perchlorates, where our DFT code's match a calculation with all the electrons."}, "notes": ["Sites are numbered by element in the order of the structure's list, and are given only where an element's atoms differ by 0.05 e or more.", "A Bader charge is not an oxidation state: in a salt it's usually smaller, and in an alloy it also counts how the atoms share the space.", "Our own script averages the atoms' charges, and gives any maximum of the density on a bond between two like atoms of a non-metal or metalloid to those atoms.", "The remaining notes are on the crystal's structure and ground state.", "In a crystal of molecules, the gap in r²SCAN+rVV10 was typically 35 to 45% narrower than by G₀W₀ in our tests."], "values": {"mean_charges_e": {"N": -1.44, "H": 0.03, "Al": 2.39, "C": -0.1, "S": 0.32, "Br": -0.06}, "charges_of_unlike_sites_e": {"H1": 0.09, "H2": -0.01, "H3": 0.08, "H4": -0.03, "H5": -0.02, "H6": 0.09, "H7": -0.02, "H8": -0.02, "H9": -0.01, "H10": -0.03, "H11": 0.08, "H12": -0.03, "H13": -0.03, "H14": 0.09, "H15": 0.05, "H16": 0.07, "H17": 0.09, "C1": -0.71, "C2": -0.72, "C3": 0.03, "C4": -0.73, "C5": -0.01, "C6": -0.01, "C7": -0.03, "C8": -0.11, "C9": 0.42, "C10": 0.03, "C11": 0.45, "C12": -0.02, "C13": 0.02, "C14": -0.22, "C15": -0.03, "C16": 0.01}, "mean_basin_volumes_Å3": {"N": 14.0, "H": 6.8, "Al": 4.8, "C": 11.4, "S": 25.4, "Br": 34.1}}, "structure": {"cell": {"a": 9.58, "b": 9.73, "c": 10.137, "alpha": 63.87, "beta": 75.26, "gamma": 64.61}, "sites": [["N", "2i", 0.2319, 0.2383, 0.0553], ["H", "2i", 0.0275, 0.5871, 0.3596], ["H", "2i", 0.0696, 0.8633, 0.3018], ["H", "2i", 0.0644, 0.4707, 0.1753], ["H", "2i", 0.0221, 0.9749, 0.1175], ["H", "2i", 0.1443, -0.029, 0.4862], ["H", "2i", 0.0773, 0.1619, 0.9162], ["H", "2i", 0.1545, 0.5618, 0.8395], ["H", "2i", 0.1671, 0.6784, 0.9255], ["H", "2i", 0.0901, 0.1779, 0.4609], ["H", "2i", 0.2143, 0.73, 0.7353], ["H", "2i", 0.1946, 0.0832, 0.7003], ["H", "2i", 0.2165, 0.8757, 0.1575], ["H", "2i", 0.2782, 0.0712, 0.4016], ["H", "2i", 0.3916, 0.8448, 0.3045], ["H", "2i", 0.4586, 0.0745, 0.5946], ["H", "2i", 0.4438, 0.7441, 0.785], ["H", "2i", 0.4813, 0.6272, 0.6008], ["Al", "2i", 0.079, 0.1465, 0.2196], ["C", "2i", 0.1014, 0.9466, 0.1945], ["C", "2i", 0.1326, 0.6872, 0.826], ["C", "2i", 0.1425, 0.5131, 0.3288], ["C", "2i", 0.1563, 0.0882, 0.4093], ["C", "2i", 0.1636, 0.4471, 0.2258], ["C", "2i", 0.1935, 0.1573, 0.8703], ["C", "2i", 0.2597, 0.1139, 0.7494], ["C", "2i", 0.2711, 0.4833, 0.3913], ["C", "2i", 0.2791, 0.1963, 0.9321], ["C", "2i", 0.3123, 0.3524, 0.1849], ["C", "2i", 0.3332, 0.2844, 0.0763], ["C", "2i", 0.4095, 0.1095, 0.689], ["C", "2i", 0.4201, 0.393, 0.3502], ["C", "2i", 0.4269, 0.1986, 0.8661], ["C", "2i", 0.4403, 0.3283, 0.2463], ["C", "2i", 0.4944, 0.1537, 0.745], ["S", "2i", 0.4973, 0.2688, 0.9551], ["Br", "2i", 0.2412, 0.5659, 0.538]], "relaxed_in": "r²SCAN+rVV10", "starting_structure": "a measured one from the Crystallography Open Database"}, "ground_state": {"method": "r²SCAN+rVV10", "program": "our DFT code", "energy_above_hull_meV_per_atom": 245, "magnetic_order": "none"}, "run_times": {"this_property": ["Our DFT code, r²SCAN+rVV10 single point with Bader charges (74 atoms, 4×4×4 k-mesh): 51 s on 16 vCPUs (AMD EPYC)."]}}